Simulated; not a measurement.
{"formula": "Fe5ZnAl2", "space_group": "I4/mmm", "property": "optical response and colour of a metal", "method": {"name": "r²SCAN", "program": "dft", "known_error": "In our tests on 21 metals, its reflectance near 633 nm missed the measured one by 4 percentage points in the median, but by 19 to 28 in copper, TiN and AuAl₂, and in an earlier test by 38 in VN."}, "notes": ["The spectrum is that of independent particles, without local fields or spin–orbit coupling. The free electrons' damping isn't calculated, but taken as 0.1 eV. The transitions between bands are smeared by 0.1 eV, and their lifetimes, which would smooth peaks and dips, are left out.", "A reflectance is a flat surface's at normal incidence, and the colour is that of its mirror reflection in daylight. They and ε are means over polarisations. The film is free-standing and has that mean ε, and the sunlight is AM1.5G. The sphere is far smaller than the wavelength, and a value for a range is a mean over photon energy.", "These are the figures of the magnetic order that is given, and can change much with that order. The plasma energy and colour can be far off if the moments are false.", "The lowest plasmon is taken as the first energy at which ε₁ rises through zero with an ε₂ under 2, or under 5 if that zero is sharp. The strongest peak of energy loss can lie far higher. Over 8 eV ε₁ often grazes zero, so the plasmon can be many eV wide, and another zero could have counted. Its energy hasn't been tested against measurement.", "The remaining notes are on the crystal's structure and ground state.", "r²SCAN puts the magnetic metals Cr, Fe and Co too low in energy beside many of their compounds, so one that has been made can seem unstable, most of all where that element is among its competing phases.", "r²SCAN can give a metal moments that are too large, or that the real one lacks, and can choose the wrong order."], "caution": "The crystal's structure or ground state is in some doubt; see the notes after the results.", "values": {"unscreened_plasma_energy_of_free_electrons_eV": 4.82, "polarisation_of_plasmon_and_onset": "none, as they are those of the mean ε", "lowest_plasmon_eV": 17.34, "interband_onset_eV": null, "reflectance_percent": {"450 nm": 49, "550 nm": 51, "633 nm": 55, "650 nm": 57}, "permittivity_at_633_nm": {"ε1": -4.3, "ε2": 14}, "interband_ε2": {"0.5 eV": 100, "0.75 eV": 44, "1 eV": 31, "1.25 eV": 24, "1.5 eV": 18, "2 eV": 14, "3 eV": 12, "5 eV": 6.0}, "plasmonic_quality_−ε1/ε2_at_633_nm": 0.3, "colour_CIELAB": {"L*": 77, "a*": 1, "b*": 2, "C*": 2}, "sunlight_absorbed_by_an_opaque_piece_percent": 38, "daylight_through_a_10_nm_film_percent": 30, "width_of_hyperbolic_range_eV": 0.0, "absorption_of_a_small_sphere_in_water_um2_per_um3": {"400 to 700 nm": 19, "700 to 1350 nm": 5.8}, "mean_interband_ε2_from_800_to_2500_nm": 37}, "structure": {"cell": {"a": 5.989, "c": 5.53}, "sites": [["Fe", "2a", 0, 0, 0], ["Fe", "8f", 0.25, 0.25, 0.25], ["Zn", "2b", 0, 0, 0.5], ["Al", "4c", 0, 0.5, 0]], "relaxed_in": "r²SCAN", "starting_structure": "a calculated one from the Alexandria database"}, "ground_state": {"method": "r²SCAN", "program": "dft", "energy_above_hull_meV_per_atom": 125, "magnetic_order": "ferromagnetic"}, "notes_on_the_results": {"notes": ["The mean ε₁ first rises through zero at 4.93 eV, but with an ε₂ of 6.1 that is too damped to count as a plasmon. The lowest zero that is sharp, or has little loss, is the plasmon at 17.34 eV.", "Up to 8 eV, the mean ε₂ of the transitions between bands has a local peak of 7.6 at 5.9 eV. It is already over 1 at 0.3 eV, the lowest energy that is looked at, so no onset is given. A clear window, in which it stays under 1 just above the plasmon, is looked for only where the plasmon lies under 5 eV.", "At 633 nm, depending on the polarisation, it reflects 57% across c and 51% along c, a contrast of 7 points by the unrounded values.", "The absorption of a small sphere of it in water has no strong, clear peak between 0.5 and 5 eV, but rises to 64 μm² per μm³ by 5 eV. The sphere's plasmon needs ε₁ near −3.5 and a small ε₂.", "From 6.14 eV to 6.76 eV, ε₁ is negative for one polarisation and positive for another, and that is the widest of several such stretches. But to count as hyperbolic it has to be larger in size than ε₂ in both, and no such range is 0.05 eV wide. Within that stretch it comes nearest at 6.44 eV, where ε is 0.51 + 6.5i across c and −0.48 + 6.2i along c.", "The remaining notes are on the crystal's structure and ground state.", "Started from a learned potential's guess instead, DFT relaxes the crystal into another form, with space group I4/mmm and 12.44 Å³ per atom, which is 81 meV per atom lower, and which the energy above the hull doesn't count."]}, "run_times": {"this_property": ["r²SCAN single point with independent-particle optics (8 atoms, 864 k-points, 115 bands, k·p interpolation between the k-points, spin-polarised): 4.2 min on 4 vCPUs (Intel Xeon)."]}}